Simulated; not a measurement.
{"formula": "Nb2O5", "space_group": "I4/mmm", "property": "core-level binding energy in X-ray photoemission", "of": {"line": "O 1s"}, "method": {"name": "HSE06 without the valence electrons' spin–orbit coupling, with a core electron taken out of one atom in a supercell of 168 atoms, and the valence electrons relaxed (ΔSCF)", "program": "dft", "known_error": "In our tests without moments, this calculation in HSE06 missed 25 measured lines of B to Ti by 0.45 eV on average, mostly on the low side."}, "notes": ["The hole leaves the supercell charged. The DFT code adds 0.31 eV for its periodic images, with the electrons' permittivity of 4.6 to 5.2 that it gives in r²SCAN.", "Counted from the valence band's top, an energy tells as much of that top as of the atom's charge, and a spectrum that is counted from the Fermi level would lie higher.", "The sites of O are numbered as the structure lists them, and a value without a site is the mean over its atoms.", "The energies are the calculation's own, with no measured line to set their scale. In the supercell, the DFT code's search for a lower state of the electrons was off. Satellites, vibrations and surfaces are left out.", "The remaining notes are on the crystal's structure and ground state.", "A real form can lie above another if it is made at high pressure or temperature. DFT can also misrank two forms, as r²SCAN puts rutile above anatase, and hcp Co above bcc.", "The gap in r²SCAN is typically 20 to 30% too narrow, by our tests."], "caution": "The crystal's structure or ground state is in some doubt; see the notes after the results.", "values": {"binding_energy_from_the_valence_band_top_eV": 527.03, "binding_energy_from_the_valence_band_top_by_site_eV": {"O1": 526.5, "O2": 526.87, "O3": 528.34, "O4": 525.91, "O5": 526.8, "O6": 527.52, "O7": 527.0}, "counted_from": "the valence band's top"}, "structure": {"cell": {"a": 20.457, "c": 3.802}, "sites": [["Nb", "8i", 0.1313, 0, 0], ["Nb", "8i", 0.4003, 0, 0], ["Nb", "16l", 0.1351, 0.2662, 0], ["O", "8h", 0.0698, 0.0698, 0], ["O", "8h", 0.2061, 0.2061, 0], ["O", "8j", 0.0665, 0.5, 0], ["O", "8j", 0.3554, 0.5, 0], ["O", "16l", 0.0693, 0.2099, 0], ["O", "16l", 0.0687, 0.3475, 0], ["O", "16l", 0.2104, 0.3513, 0]], "relaxed_in": "r²SCAN", "starting_structure": "a calculated one from the Materials Project"}, "ground_state": {"method": "r²SCAN", "program": "dft", "energy_above_hull_meV_per_atom": 16, "magnetic_order": "none"}, "notes_on_the_results": {"notes": ["The same calculation in plain r²SCAN gives a mean of 528.32 eV. Part of that difference is the core's own, and alike in all of the element's crystals.", "The remaining notes are on the crystal's structure and ground state.", "The crystal lies 16 meV per atom above another structure of this formula, a measured one (COD 1528678) in space group C2/c."]}, "run_times": {"this_property": ["HSE06 single point (56 atoms, 12 k-points): 69 s on 16 vCPUs (AMD EPYC).", "r²SCAN DFPT permittivity and Born charges with their ground state (56 atoms, 40 k-points, further k-points of its own for the field's response): 91 s on 16 vCPUs (AMD EPYC).", "pydefect, image-charge correction: 1 s on 4 vCPUs (AMD EPYC).", "HSE06 ΔSCF core-level binding energy from a ground state and a spin-polarised core-hole run, 7 runs (168 atoms, 3 k-points): 51 min to 1.7 h each on 32 vCPUs, summing to 9.5 h.", "r²SCAN single point (56 atoms, 9 k-points): 12 s on 16 vCPUs (AMD EPYC).", "r²SCAN ΔSCF core-level binding energy from a ground state and a spin-polarised core-hole run, 7 runs (168 atoms, 3 k-points): 5.7 to 6.4 min each on 16 vCPUs (AMD EPYC), summing to 42 min.", "Together these used 315 vCPU-hours."]}}